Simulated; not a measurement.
{"formula": "V3WMn2", "space_group": "P4/mmm", "property": "magnetic ground state among collinear orders", "method": {"name": "r²SCAN", "program": "dft", "known_error": "On metals of V to Ni other than oxides and halides in our tests, it told rightly whether a magnet has a net moment or is an antiferromagnet in 82 of 96, made strong magnets' net moments 14% too large on average, and gave moments to 13 of 22 that have no magnetic order. Its competing phases and elements may have used any of our builds. Put on one zero, their energies agreed within 0.13 meV per atom in nine of ten, but about one magnetic run in fifty ended in another state."}, "notes": ["The moments are spins alone, and a site's is that within a sphere whose radius is about 0.4 of its atom's shortest bond.", "A label such as V1 counts that element's sites, in the structure's order.", "The values with spin–orbit coupling rest on a further run, with no atom moved and the spins started along c. All the others leave it out.", "Plain r²SCAN's moments in the antiferromagnetic metals that we tested were about right where the measured ones are large, but 1 to 2 μB too high where those are about 2 μB or less. Plain r²SCAN also gives moments, small or large, to many metals that have no magnetic order.", "r²SCAN's large moments on V made several metals' volumes over 5% too large in our tests."], "caution": "Some of these results are doubtful; see the notes after them.", "values": {"magnetic_order": "antiferromagnetic", "kind_of_order_is_decided_in_this_method": true, "net_moment_μB_per_formula_unit": 0.0, "site_moments_μB": {"V1": [2.01, -2.01], "V2": [1.27, -1.27], "Mn": [2.75, -2.75]}, "with_spin_orbit": {"sizes_of_spin_moments_μB": {"V": {"from": 1.27, "to": 2.01}, "Mn": 2.74}}, "without_it_on_the_same_k_points": {"sizes_of_spin_moments_μB": {"V": {"from": 1.27, "to": 2.01}, "Mn": 2.74}}, "list_of_orders": [{"order": "the ground state's order (spins opposed in all of the Mn–V1 pairs at 2.58 Å, all of the Mn–V2 pairs at 2.61 Å and all of the V2–V2 pairs at 3.08 Å)", "energy_meV_per_magnetic_atom": -22}, {"order": "Mn opposed to V (spins opposed in all of the Mn–V1 pairs at 2.58 Å, all of the Mn–V2 pairs at 2.61 Å and none of the V2–V2 pairs at 3.08 Å)", "energy_meV_per_magnetic_atom": 0}, {"order": "spins opposed in all of the Mn–V2 pairs at 2.61 Å and all of the V2–V2 pairs at 3.08 Å (1.1 μB on only 2/3 of the V)", "energy_meV_per_magnetic_atom": 124}]}, "structure": {"cell": {"a": 3.019, "c": 9.024}, "sites": [["V", "1a", 0, 0, 0], ["V", "2g", 0, 0, 0.3296], ["W", "1d", 0.5, 0.5, 0.5], ["Mn", "2h", 0.5, 0.5, 0.1615]], "relaxed_in": "r²SCAN", "starting_structure": "a calculated one from the Alexandria database"}, "ground_state": {"method": "r²SCAN", "program": "dft", "energy_above_hull_meV_per_atom": 30}, "notes_on_the_results": {"notes": ["By their coarse meshes of k-points, the list's energies can be several meV off.", "Spins are opposed in all of the Mn–V1 pairs at 2.58 Å and in all of the Mn–V2 pairs at 2.62 Å. The spins form alternating (001) layers, 1.5 to 3.1 Å apart.", "This is the lowest state found from 36 collinear starts. The list's distances and energies, per V or Mn atom, are from rougher runs with fewer k-points, on the structure relaxed from parallel spins. With the two compared states relaxed and with the full k-points, this state lies 25 meV per V or Mn atom below the state that parallel spins led to. Some spins of a parallel start turned over by themselves, so there is no relaxed parallel state to compare with. The list leaves out the state without moments, which lies at +158."]}}